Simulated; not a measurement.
{"formula": "MgMn2S4", "space_group": "P2/m", "property": "Bader charges", "method": {"name": "r²SCAN, with Bader's analysis of the density", "program": "our DFT code", "known_error": "In our tests on over 100 crystals, our DFT code's and VASP's mean charges of an element differed by 0.01 e in the median, and by about 0.3 e at most, in perchlorates, where our DFT code's match a calculation with all the electrons."}, "notes": ["Sites are numbered by element in the order of the structure's list, and are given only where an element's atoms differ by 0.05 e or more.", "A Bader charge is not an oxidation state: in a salt it's usually smaller, and in an alloy it also counts how the atoms share the space.", "Our own script averages the atoms' charges, and gives any maximum of the density on a bond between two like atoms of a non-metal or metalloid to those atoms.", "The remaining notes are on the crystal's structure and ground state.", "r²SCAN can choose the wrong magnetic order, or give one to a crystal that really has none."], "caution": "The crystal's structure or ground state is in some doubt; see the notes after the results.", "structure": {"cell": {"a": 6.032, "b": 3.404, "c": 6.354, "beta": 91.73}, "sites": [["Mg", "1a", 0, 0, 0], ["Mn", "1d", 0.5, 0, 0], ["Mn", "1f", 0, 0.5, 0.5], ["S", "2m", 0.205, 0, 0.6658], ["S", "2n", 0.2886, 0.5, 0.1599]], "relaxed_in": "r²SCAN", "starting_structure": "a calculated one from the Materials Project"}, "values": {"mean_charges_e": {"Mg": 1.69, "Mn": 1.33, "S": -1.09}, "charges_of_unlike_sites_e": {"S1": -1.04, "S2": -1.13}, "mean_basin_volumes_Å3": {"Mg": 5.4, "Mn": 10.4, "S": 26.0}}, "ground_state": {"method": "r²SCAN", "program": "our DFT code", "energy_above_hull_meV_per_atom": 77, "magnetic_order": "antiferromagnetic"}, "notes_on_the_results": {"notes": ["The remaining notes are on the crystal's structure and ground state.", "The crystal's relaxation began in space group Pm with 7 atoms in the primitive cell, and ended within 0.03 Å of the higher symmetry of space group P2/m.", "Another structure of this formula, one from the Materials Project in space group Imma, lies 35 meV per atom below the crystal.", "In its magnetic order, a distortion shifts atoms by up to 0.01 Å, which is averaged out in the structure that is given.", "Without a U, the gap in r²SCAN of a compound with moments on an open d shell can be several times too narrow."]}, "run_times": {"this_property": ["Our DFT code, r²SCAN single point with Bader charges (14 atoms, 162 k-points, spin-polarised): 93 s on 16 vCPUs (Intel Xeon)."]}}